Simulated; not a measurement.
{"fragment": "Ru(dmpd)", "formula": "RuC7H11", "abbreviations": {"dmpd": "2,4-dimethylpentadienyl, C7H11"}, "face": "Ru(0001)", "about": "Part of a network of reactions for the thermal atomic layer deposition of Ru on itself. The slab was cut from the crystal at rev-vdW-DF2's lattice (a = 2.711, c = 4.276 Å), and is 6.4 Å thick, with its lowest 50% of atoms held. In rev-vdW-DF2's tests of this slab with Cl, CO and an adatom, a finer k-mesh than the energies' moved an energy of adsorption by up to 0.01 eV (0.5%), a wider cell (where the site was the same) by 0.01 eV (0.6%), and more held layers by 0.07 eV (3.3%), where the percentages are of those energies' mean size.", "method": "Plane-wave PAW DFT. rev-vdW-DF2 made the structures and vibrations, from starts that learned potentials proposed, and r²SCAN+rVV10, optB88-vdW and RPBE are single points on those structures. optB88-vdW is close kin to rev-vdW-DF2, so their agreement shows little, and RPBE has no dispersion, so it binds large fragments too weakly. A star marks what is adsorbed. Each fragment is alone in its cell on a clean face, where a film that grows is crowded and rough. Energies are electronic, with no zero-point energy unless they say so. The slab is Ru64, with its lowest 32 atoms held, in a cell of 1.02 nm² by 25 Å, with a dipole correction. Its k-mesh is 2×2 shifted for structures and 3×3 shifted for energies, which are extrapolated from a Gaussian smearing of 0.2 eV. Each energy had a search for lower electronic states. rev-vdW-DF2's also tested for a magnet, and the other methods have spin only where it found one. Free molecules and solids were relaxed in rev-vdW-DF2 too, in cells and meshes of their own, and each method has one cutoff for them and the slab. Atoms count as bonded within 1.22 times the sum of their covalent radii plus 0.1 Å, and hollows of different stacking aren't told apart. Wavenumbers are with the slab held still, so by the reduced mass the stretch of a bond to one of its atoms is too low, by up to about half where that atom is much the lighter.", "search": "The learned potential PET-MAD relaxed 64 starts, which were made by docking it at random sites. It then tried 32 changes to the lowest. Another learned potential relaxed 96 more starts. DFT relaxed 5 of the proposed structures.", "known_errors": ["Against 9 binding energies of H, O and small molecules on Ru, Rh and Ir, derived from measurements, the mean absolute error was 0.33 eV (29% of the mean size) in rev-vdW-DF2, 0.49 (43%) in r²SCAN+rVV10, 0.33 (29%) in optB88-vdW and 0.29 (25%) in RPBE. In rev-vdW-DF2, all of them were too strong. RPBE's error is mostly that of NH₃ and two alkanes, which it binds too weakly or not at all. In rev-vdW-DF2, 7 differences between them of over 0.2 eV (0.61 on average) were 25% off, and 100% had the right sign. So rev-vdW-DF2 missed our pass mark (0.2 eV and 25%, with differences under 50% off and 85% right in sign). Trends between faces are barely tested. No measured case had a halogen, a precursor or a large ligand, or was on Mo or a compound.", "In all 26 whole reactions that were checked against tabulated enthalpies (of metal halides, carbonyls and RuO₄), all four methods put the way from the gaseous precursor to the film too far uphill, by a mean 1.6 to 1.9 eV a molecule (47% to 57% of the mean size). Their spread doesn't show this error, and how it's shared among the steps is unknown.", "A random 75 early fragments were searched again, about three times as hard and from another seed. In rev-vdW-DF2 that found a state over 0.1 eV lower (3% of a mean formation energy) in 6 of them, by at most 0.8 eV. The larger ones among them had had about 50 to 65 starts on PET-MAD, where later ones have 112."], "first_starts_that_became_something_else_on_PET-MAD": {"Ru(CH3CCH2)2(CH)*": 1, "Ru(CH3C(CH2)CC(CH2)CH3)* + H*": 1, "RuH(CH3C(CH2)CC(CH2)CH3)*": 1, "RuH(CH3C(CH)CHC(CH2)CH3)*": 1}, "formation_energy_eV": {"reaction": "Ru(solid) + 7 CH4(g) → Ru(dmpd)* + 8.5 H2(g)", "rev-vdW-DF2": 5.62, "r²SCAN+rVV10": 6.04, "optB88-vdW": 5.64, "RPBE": 8.16, "range": "2.54 eV, 40% of their mean size (0.42 eV without RPBE)", "signs": "agree"}, "in_rev-vdW-DF2": {"bonded": "Ru to 4 Ru; C to 1 Ru; C to 3 Ru", "bonds_to_the_slab_Å": {"Ru1–Ru(s)": [2.3, 2.42, 2.65, 3.13], "C12–Ru(s)": [2.24], "C13–Ru(s)": [2.23, 2.31, 2.47]}, "own_bonds_Å": {"Ru1–C2": 2.19, "Ru1–C5": 2.19, "C2–C5": 1.43, "C5–C6": 1.51, "Ru1–C10": 2.22, "C5–C10": 1.44, "C10–C12": 1.47, "C12–C13": 1.47, "C13–H14": 1.14, "C12–C16": 1.51}, "bader_charge_e": -0.24, "bader_charges_e": {"Ru1": 0.2, "C2": -0.17, "C5": -0.07, "C6": 0.03, "C10": -0.12, "C12": -0.06, "C13": -0.28, "C16": 0.02}, "work_function_eV": {"clean": 5.3, "with_it": 4.15}, "d_band_centre_of_the_bonded_atoms_when_clean_eV": -1.46, "largest_move_of_a_slab_atom_Å": 0.21, "wavenumbers_cm-1": "49 70 90 116 123 171 183 192 209 228 271 295 307 335 388 407 481 496 539 576 656 689 735 797 839 849 941 980 981 1001 1009 1061 1080 1160 1246 1270 1289 1326 1347 1358 1394 1401 1427 1432 1437 1454 2521 2680 2847 2911 2927 2980 2983 3011 3021 3036 3117", "poses_and_their_eV_above_it_on_the_structures_mesh": [["Ru to 4 Ru; C to 1 Ru; C to 3 Ru", 0.0], ["Ru to 3 Ru; C to 1 Ru (×2); C to 2 Ru; H to 1 Ru", 0.06], ["Ru to 4 Ru; C to 1 Ru (×3); C to 2 Ru; H to 1 Ru", 0.13], ["Ru to 3 Ru; C to 1 Ru (×2); H to 1 Ru", 0.2], ["Ru to 3 Ru; C to 1 Ru (×2); H to 1 Ru", 0.31]], "structure_Å": "Ru1 0.00 0.00 1.73; C2 0.48 -0.10 3.87; H3 1.48 0.14 4.24; H4 0.14 -1.12 4.07; C5 -0.46 0.95 3.66; C6 -0.03 2.38 3.84; H7 1.06 2.43 4.02; H8 -0.23 3.00 2.95; H9 -0.54 2.83 4.70; C10 -1.70 0.54 3.06; H11 -2.00 -0.50 3.24; C12 -2.74 1.36 2.43; C13 -3.84 0.61 1.81; H14 -4.86 1.07 2.02; H15 -3.88 -0.48 2.10; C16 -3.09 2.73 2.99; H17 -3.39 2.63 4.05; H18 -3.94 3.17 2.44; H19 -2.26 3.45 2.94; Ru(s) 1.72 -1.12 0.06; Ru(s) 0.34 1.47 0.00; Ru(s) -1.18 -1.19 -0.01; Ru(s) -2.43 1.27 0.21; Ru(s) -3.80 -1.09 0.02; Ru(s) -5.15 1.27 0.02"}, "run_times": ["a search for a fragment's poses with the learned potential PET-MAD (83 atoms): 291 s on 16 vCPUs (AMD EPYC).", "relaxations with a learned potential, and not DFT (83 atoms): 20 s on one shared H100.", "rev-vdW-DF2 relaxation of a slab, 6 runs (64 to 83 atoms): 29 to 239 s each on 16 vCPUs (AMD EPYC).", "rev-vdW-DF2 single point on a slab, with a search for lower electronic states, 4 runs (64 to 83 atoms): 18 to 319 s each on 16 vCPUs (AMD EPYC).", "r²SCAN+rVV10 single point on a slab, with a search for lower electronic states, 2 runs (64 to 83 atoms): 115 to 153 s each on 16 vCPUs (AMD EPYC).", "optB88-vdW single point on a slab, with a search for lower electronic states, 2 runs (64 to 83 atoms): 35 to 44 s each on 16 vCPUs (AMD EPYC).", "RPBE single point on a slab, with a search for lower electronic states, 2 runs (64 to 83 atoms): 31 to 66 s each on 16 vCPUs (AMD EPYC).", "rev-vdW-DF2 force constants of an adsorbate by finite differences in the DFT code, 4 runs (83 atoms): 325 to 485 s each on 16 vCPUs (AMD EPYC)."]}